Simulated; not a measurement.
{"material": "amorphous SiO₂/largely crystalline HfO₂ with an oxide layer of 75% Y and 25% Lu", "family": "dipole layers between amorphous silica and largely crystalline hafnia", "design": {"dopant": "Y", "codopant": "Lu", "share": 25}, "added_cations_1e14_per_cm2": {"Lu": 1.81, "Y": 5.44}, "method": "Learned potentials made this structure. NEP89 quenched the two films, and PET-MAD relaxed them, and then, with every mass set to 25 u, melted the middle of the stack at 5000 K, held it at 3200 K for 4.5 ps, cooled it to 1400 K in 9 ps and then to 100 K, and relaxed it. r²SCAN at 500 eV (PAW, Γ point, dipole correction) then relaxed it for up to 12 steps, towards 0.12 eV/Å. Atoms tagged 0 stayed where the potentials put them, and those tagged 2 moved as one body. The undoped stacks' and crystalline oxides' values were calculated beforehand in the DFT code, with the same PAW files. A threshold shift is the vacuum step of a blank, which is the same stack with a layer of HfO₂, less this stack's.", "check_against_measurements": "This method missed its check: for six elements, differences between mean shifts were 0.32 V off, where 0.25 was allowed and predicting no change gives 0.44. That supports a large change's direction, and not its size. The other quantities are unchecked. No measured shift was compared for Lu. Measured with Y alone, in other stacks: −0.14 V for 0.1 nm of its oxide, and −0.22 V for 0.7 nm (Zheng et al., IEEE Transactions on Electron Devices, 2022).", "limits": "There is no silicon channel, gate metal or fixed charge, and the layer was put at the interface by hand. The potentials have no explicit long-range electrostatics. PET-MAD's energies favour large dipoles more than r²SCAN's do, so it probably exaggerates differences between layers. The slab's free faces can set its gap. The melt's height is fixed by an assumed volume for each oxide, which the added thickness mostly repeats.", "note": "This is one small glass. Its step scatters from glass to glass by 0.6 to 1.2 V, depending on the layer, so only the mean of many is a prediction. A state's shares are as the DFT code divides it among the atoms, and another division would give other shares.", "zero_of_the_shifts": "The blank only adds HfO₂ to HfO₂, which should shift nothing, yet its vacuum step lies 0.26 ± 0.05 V from that of the stack with no layer, for an unknown cause. So the zero of these shifts is unsure by about that much, and those from the blank were mostly more negative than the measured ones.", "threshold_shift_of_all_cells_V": {"mean": -0.288, "standard_error": 0.077, "cells": 128, "mean_from_the_stack_with_no_layer": -0.024}, "r2SCAN": {"vacuum_step_hafnia_less_silica_eV": -1.842, "slab_gap_eV": 4.136, "highest_filled_state_shares": {"O": 0.94, "Si": 0.01, "Hf": 0.02, "Y": 0.01, "Lu": 0.02}, "lowest_empty_state_shares": {"O": 0.42, "Si": 0.0, "Hf": 0.57, "Y": 0.01, "Lu": 0.0}, "threshold_shift_V": 0.38, "largest_force_left_eV_per_angstrom": 0.074, "dopants": {"Lu": {"effective_coordination_number": 4.88, "oxygen_bond_angstrom": 2.233, "share_of_its_oxygens_on_Si": 0.42, "share_of_its_oxygens_on_Hf": 0.5}, "Y": {"effective_coordination_number": 5.49, "oxygen_bond_angstrom": 2.256, "share_of_its_oxygens_on_Si": 0.3, "share_of_its_oxygens_on_Hf": 0.74}}, "Si_O_Si_bridges": 43, "oxygens_on_one_Si": 10, "O_O_bonds": 0}, "structure_from_the_learned_potentials": {"cell_angstrom": [10.5, 10.5, 29.0], "elements": "O Si O O O O O O O O O O O Si Si Si O O Si Si O O O O Si Si O Si Si O Si O Si O O O O Si O Si Si O O O Si O O O O O Si O O O O O O O Si O Si O Si O O Si Si Si Si O O O Hf O O Hf Hf O O O O O O O O O O O O Hf O O O Hf O Hf O O O O O O Hf O Hf O O Hf Hf Hf O O Hf O O O Hf Hf O O O O Hf O Hf Hf O Hf O Hf O Hf O O Hf Hf O O O Hf O O O Hf O Y O O O O O O Y O Y O Lu Y O O Y O Lu Y", "tags": "01100111000100001100110111110001100100111000001010010110000111100011001111121122222111212221111211212221112211212222112211212122112221122211121211111111111111111111", "positions_angstrom": [[9.02, 7.674, 6.068], [8.126, 7.599, 12.159], [3.282, 7.606, 10.838], [6.569, 7.898, 8.678], [5.704, 0.952, 7.72], [2.999, 9.444, 12.847], [7.426, 6.3, 12.737], [2.703, 1.598, 9.814], [7.184, 9.766, 6.13], [5.627, 4.313, 5.502], [6.888, 3.154, 7.386], [1.219, 3.042, 11.416], [9.786, 10.264, 6.028], [10.114, 6.482, 6.406], [3.222, 9.884, 6.348], [6.782, 3.162, 5.758], [9.684, 7.695, 12.708], [3.272, 1.669, 12.353], [4.653, 4.762, 6.768], [9.652, 3.538, 6.042], [5.59, 5.639, 10.261], [0.775, 7.26, 10.601], [3.261, 10.345, 7.9], [5.782, 2.912, 9.775], [10.246, 2.266, 15.256], [2.046, 7.854, 9.781], [1.851, 9.485, 9.765], [0.471, 6.896, 12.154], [9.175, 4.836, 8.664], [6.327, 1.685, 5.268], [5.993, 0.391, 6.196], [7.24, 10.07, 10.147], [4.01, 0.199, 12.667], [0.166, 2.249, 5.901], [3.303, 5.57, 6.343], [9.209, 3.232, 12.11], [5.41, 5.811, 7.733], [2.508, 6.942, 6.76], [5.06, 10.207, 11.558], [5.289, 4.122, 10.824], [7.781, 8.756, 9.385], [2.224, 7.022, 8.352], [3.272, 8.268, 6.268], [9.987, 6.098, 7.998], [8.67, 9.215, 6.558], [1.891, 0.118, 5.727], [8.346, 7.726, 10.513], [4.352, 3.371, 7.604], [7.083, 1.028, 12.435], [10.084, 5.055, 5.596], [0.534, 0.724, 6.43], [9.989, 4.449, 9.974], [1.067, 7.062, 6.048], [4.63, 0.595, 14.095], [5.799, 3.95, 12.372], [8.748, 9.251, 8.18], [8.274, 3.358, 5.186], [9.363, 3.619, 7.626], [5.638, 2.512, 8.193], [3.656, 3.864, 10.9], [6.706, 10.211, 11.679], [4.462, 7.186, 13.246], [10.4, 3.998, 11.458], [4.597, 10.316, 5.628], [0.81, 0.624, 8.06], [6.348, 6.304, 8.933], [2.699, 2.587, 11.09], [3.282, 7.85, 12.448], [2.168, 0.381, 8.95], [7.698, 5.417, 8.928], [7.255, 8.929, 12.524], [0.333, 5.309, 12.317], [9.017, 5.272, 16.143], [3.633, 4.769, 14.949], [10.408, 4.405, 17.542], [1.951, 0.951, 23.381], [1.978, 10.356, 19.684], [8.832, 6.518, 17.954], [3.7, 7.35, 23.812], [3.7, 10.157, 23.753], [7.199, 10.159, 23.761], [7.202, 2.1, 23.811], [3.701, 4.907, 23.758], [7.255, 6.128, 15.693], [7.221, 4.63, 20.068], [5.488, 6.652, 18.282], [8.941, 4.954, 21.805], [3.742, 8.549, 16.091], [8.949, 7.675, 21.997], [8.95, 0.953, 23.383], [5.449, 10.202, 21.8], [9.985, 1.605, 16.78], [2.238, 3.853, 18.115], [5.59, 10.239, 19.737], [2.031, 9.117, 18.194], [1.951, 6.202, 23.385], [2.044, 1.33, 18.219], [5.332, 3.756, 18.203], [8.94, 10.203, 21.799], [7.12, 1.007, 19.395], [7.198, 4.91, 23.766], [5.45, 4.954, 21.804], [5.452, 0.952, 23.385], [8.826, 9.437, 17.941], [5.309, 5.171, 19.636], [3.722, 9.019, 20.094], [3.7, 2.098, 23.811], [0.201, 3.538, 22.285], [0.449, 2.518, 18.305], [1.896, 5.17, 19.725], [1.948, 4.949, 21.803], [3.984, 1.028, 19.762], [3.702, 8.788, 22.282], [1.951, 2.423, 21.994], [5.451, 7.675, 22.0], [1.948, 10.198, 21.798], [3.706, 7.894, 18.103], [9.079, 4.978, 19.323], [0.198, 10.157, 23.751], [0.201, 7.35, 23.811], [10.39, 1.103, 19.59], [0.198, 9.13, 20.121], [0.201, 8.787, 22.281], [7.21, 8.98, 20.191], [7.201, 3.543, 22.288], [8.768, 10.401, 19.716], [7.202, 7.351, 23.814], [3.701, 3.539, 22.285], [0.254, 6.274, 19.677], [8.922, 10.255, 15.961], [0.202, 2.098, 23.81], [8.949, 6.204, 23.388], [5.453, 2.425, 21.999], [0.084, 9.055, 15.997], [6.608, 2.873, 16.828], [5.452, 6.203, 23.389], [8.951, 2.427, 21.997], [0.199, 4.908, 23.756], [5.405, 9.308, 17.967], [3.743, 2.486, 18.461], [3.705, 3.803, 20.185], [1.95, 7.672, 21.996], [0.154, 3.706, 20.058], [7.2, 8.792, 22.285], [9.203, 3.539, 15.047], [7.12, 7.721, 17.347], [6.174, 3.5, 14.99], [1.79, 7.324, 13.092], [3.438, 6.354, 19.61], [1.293, 2.759, 15.191], [0.171, 6.206, 15.455], [7.323, 9.091, 15.64], [4.025, 2.773, 14.538], [9.542, 1.058, 14.42], [7.69, 2.736, 13.358], [7.252, 1.089, 16.322], [1.74, 7.996, 15.346], [1.774, 4.84, 16.09], [4.572, 1.849, 16.656], [2.114, 6.766, 17.218], [0.137, 7.963, 18.19], [8.043, 3.972, 17.639], [5.816, 5.727, 13.985], [5.379, 10.172, 15.903]]}, "structure_after_r2SCAN": {"cell_angstrom": [10.5, 10.5, 29.0], "elements": "O Si O O O O O O O O O O O Si Si Si O O Si Si O O O O Si Si O Si Si O Si O Si O O O O Si O Si Si O O O Si O O O O O Si O O O O O O O Si O Si O Si O O Si Si Si Si O O O Hf O O Hf Hf O O O O O O O O O O O O Hf O O O Hf O Hf O O O O O O Hf O Hf O O Hf Hf Hf O O Hf O O O Hf Hf O O O O Hf O Hf Hf O Hf O Hf O Hf O O Hf Hf O O O Hf O O O Hf O Y O O O O O O Y O Y O Lu Y O O Y O Lu Y", "tags": "01100111000100001100110111110001100100111000001010010110000111100011001111121122222111212221111211212221112211212222112211212122112221122211121211111111111111111111", "positions_angstrom": [[9.02, 7.674, 6.068], [8.248, 7.579, 12.08], [3.402, 7.698, 10.726], [6.569, 7.898, 8.678], [5.704, 0.952, 7.72], [3.02, 9.464, 12.866], [7.598, 6.227, 12.593], [2.688, 1.663, 9.717], [7.184, 9.766, 6.13], [5.627, 4.313, 5.502], [6.888, 3.154, 7.386], [1.186, 3.034, 11.399], [9.786, 10.264, 6.028], [10.114, 6.482, 6.406], [3.222, 9.884, 6.348], [6.782, 3.162, 5.758], [9.797, 7.726, 12.651], [3.274, 1.691, 12.209], [4.653, 4.762, 6.768], [9.652, 3.538, 6.042], [5.6, 5.63, 10.27], [0.877, 7.224, 10.598], [3.261, 10.345, 7.9], [5.76, 2.905, 9.779], [10.621, 2.63, 14.967], [2.086, 7.878, 9.75], [1.848, 9.505, 9.785], [0.577, 6.878, 12.146], [9.175, 4.836, 8.664], [6.327, 1.685, 5.268], [5.993, 0.391, 6.196], [7.26, 10.073, 10.189], [3.99, 0.273, 12.64], [0.166, 2.249, 5.901], [3.303, 5.57, 6.343], [9.119, 3.28, 11.912], [5.41, 5.811, 7.733], [2.508, 6.942, 6.76], [5.095, 10.205, 11.618], [5.252, 4.119, 10.807], [7.784, 8.769, 9.379], [2.224, 7.022, 8.352], [3.272, 8.268, 6.268], [9.987, 6.098, 7.998], [8.67, 9.215, 6.558], [1.891, 0.118, 5.727], [8.439, 7.743, 10.452], [4.352, 3.371, 7.604], [7.121, 0.919, 12.632], [10.084, 5.055, 5.596], [0.534, 0.724, 6.43], [10.082, 4.53, 9.929], [1.067, 7.062, 6.048], [4.534, 0.786, 14.053], [5.693, 3.875, 12.371], [8.748, 9.251, 8.18], [8.274, 3.358, 5.186], [9.363, 3.619, 7.626], [5.638, 2.512, 8.193], [3.604, 3.923, 10.832], [6.746, 10.176, 11.733], [4.638, 7.34, 13.132], [10.393, 4.025, 11.408], [4.597, 10.316, 5.628], [0.81, 0.624, 8.06], [6.348, 6.304, 8.933], [2.662, 2.628, 11.003], [3.416, 7.891, 12.326], [2.168, 0.381, 8.95], [7.698, 5.417, 8.928], [7.294, 8.84, 12.492], [0.367, 5.295, 12.328], [9.327, 5.623, 15.854], [4.02, 5.023, 14.757], [10.787, 4.835, 17.214], [2.33, 1.46, 22.976], [2.318, 10.818, 19.271], [9.178, 6.889, 17.688], [4.079, 7.859, 23.407], [4.079, 10.666, 23.348], [7.578, 10.668, 23.356], [7.581, 2.61, 23.406], [4.08, 5.417, 23.353], [7.56, 6.521, 15.509], [7.583, 4.917, 19.756], [5.893, 7.091, 18.007], [9.319, 5.464, 21.4], [4.219, 8.859, 15.812], [9.328, 8.185, 21.592], [9.328, 1.463, 22.978], [5.828, 10.712, 21.394], [10.31, 1.951, 16.475], [2.618, 4.275, 17.711], [5.951, 10.759, 19.317], [2.41, 9.531, 17.83], [2.33, 6.711, 22.98], [2.434, 1.754, 17.799], [5.706, 4.195, 17.815], [9.318, 10.712, 21.394], [7.498, 1.495, 18.698], [7.577, 5.419, 23.361], [5.828, 5.463, 21.399], [5.83, 1.462, 22.98], [9.265, 9.837, 17.567], [5.694, 5.57, 19.266], [4.133, 9.5, 19.7], [4.079, 2.607, 23.406], [0.58, 4.048, 21.88], [0.847, 2.956, 17.9], [2.288, 5.621, 19.302], [2.327, 5.459, 21.398], [4.339, 1.511, 19.425], [4.081, 9.297, 21.877], [2.33, 2.933, 21.588], [5.83, 8.184, 21.594], [2.327, 10.708, 21.393], [4.111, 8.314, 17.822], [9.459, 5.365, 19.024], [0.577, 10.667, 23.346], [0.58, 7.859, 23.406], [10.827, 1.544, 19.223], [0.539, 9.584, 19.716], [0.58, 9.296, 21.876], [7.598, 9.547, 19.791], [7.579, 4.053, 21.883], [9.185, 10.866, 19.286], [7.581, 7.861, 23.408], [4.08, 4.048, 21.88], [0.643, 6.7, 19.336], [9.368, 10.579, 15.585], [0.581, 2.608, 23.405], [9.328, 6.713, 22.983], [5.832, 2.935, 21.594], [0.55, 9.469, 15.636], [7.057, 3.062, 16.712], [5.83, 6.712, 22.984], [9.33, 2.936, 21.592], [0.578, 5.417, 23.351], [5.817, 9.718, 17.627], [4.12, 2.92, 18.077], [4.071, 4.255, 19.788], [2.329, 8.182, 21.59], [0.564, 4.128, 19.683], [7.579, 9.302, 21.88], [9.57, 3.882, 14.768], [7.526, 8.142, 17.096], [6.564, 3.83, 14.905], [1.975, 7.272, 12.986], [3.837, 6.796, 19.297], [1.652, 3.137, 15.0], [0.428, 6.624, 15.235], [7.783, 9.409, 15.344], [4.455, 3.08, 14.179], [10.013, 1.415, 14.075], [7.932, 2.676, 13.44], [7.708, 1.484, 15.641], [2.229, 8.446, 15.035], [2.099, 5.264, 15.721], [5.113, 2.063, 16.489], [2.496, 7.151, 16.932], [0.534, 8.31, 17.808], [8.47, 4.28, 17.402], [6.051, 5.943, 14.001], [5.839, 10.492, 15.55]]}, "run_times": ["melt and quench of 2 cells with the learned potential PET-MAD, 64 runs (164 atoms): 2,551 to 5,134 s each on 4 vCPUs (AMD EPYC, Intel Xeon).", "r²SCAN relaxation, 128 runs (164 atoms): 140 to 786 s each on 16 vCPUs (AMD EPYC, Intel Xeon).", "HSE06 single point, 4 runs (164 atoms): 558 to 772 s each on 16 vCPUs (AMD EPYC)."]}